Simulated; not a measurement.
{"formula": "CoAuSe2", "space_group": "R-3m", "property": "dielectric response", "method": {"name": "r²SCAN perturbation theory, at 0 K", "program": "dft", "known_error": "In our tests against measurements, in r²SCAN, electronic permittivities were typically 5% off (81 crystals)."}, "notes": ["HSE06, or a U, can also open a gap in a crystal that is really a metal, and an insulator's response then doesn't apply to it."], "caution": "The crystal's structure or ground state is in some doubt; see the notes after the results.", "values": {"static_permittivity": null, "electronic_permittivity": null, "ionic_permittivity": null, "refractive_index": null, "principal_refractive_indices": null, "birefringence": null, "reflectance_below_the_gap": null, "electronic_polarisability_Å3_per_formula_unit": null, "static_permittivity_tensor": null, "electronic_permittivity_tensor": null, "born_charges_e": null, "infrared_active_frequencies_cm-1": null, "permittivity_that_each_adds": null, "other_optical_frequencies_cm-1": null, "highest_polar_longitudinal_frequency_cm-1": null}, "structure": {"cell": {"a": 3.539, "c": 21.808}, "sites": [["Co", "3a", 0, 0, 0], ["Au", "3b", 0, 0, 0.5], ["Se", "6c", 0, 0, 0.3885]], "relaxed_in": "r²SCAN", "starting_structure": "a calculated one, made by putting other elements into a structure from the Materials Project or the Crystallography Open Database and relaxing it with the learned potential PET-OMat"}, "ground_state": {"method": "r²SCAN", "program": "dft", "energy_above_hull_meV_per_atom": 0, "magnetic_order": "none"}, "notes_on_the_results": {"notes": ["No permittivity is given. In r²SCAN the crystal has no gap, so it screens a steady field completely.", "The crystal has no gap in r²SCAN, and a separate run found one of 0.57 eV in HSE06. If this gap lies between the filled and the empty d levels of Co, HSE06 may overstate it, since in pyrite it sets such levels over 1 eV farther apart than GW does (Zhang and Jiang, 2021, Front. Chem. 9, 747972). Band gap in HSE06, with spin–orbit coupling: 0.36 eV, against 0.57 eV without it. With it the least direct gap is 2.18 eV.", "The remaining notes are on the crystal's structure and ground state.", "The ground state's bands, in r²SCAN, touch or overlap only slightly, and that functional can close a real gap."]}}